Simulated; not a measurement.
{"formula": "PrAlO3", "space_group": "R-3c", "property": "relaxed structure and ground state", "method": {"name": "BLYP", "program": "our DFT code", "in_general": "The crystal is relaxed with density functional theory in our DFT code, a plane-wave PAW code, using BLYP, a GGA functional, with spin. DFT starts from a learned potential's guess (PET-MAD or PET-OMat) where that lies near the starting structure, and from the starting structure too where the guess goes far. A few collinear magnetic orders are tried wherever a moment survives, and the relaxation keeps the starting symmetry unless such an order lowers it. All this is at 0 K, for perfectly ordered crystals, without zero-point energy, spin–orbit coupling, a Hubbard U or long-range dispersion forces.", "caveats": ["Holding 4f in the core can leave false steps in formation energy against La and Lu, which keep it in the valence. We haven't measured them in BLYP. A frozen 4f shell overstates the lanthanides' contraction. In our r²SCAN tests against measured cells, insulators' volumes were typically 2% too large with Pr or Nd and 1 to 2% too small with Dy to Tm, against 0.5% too large with Y, La or Lu.", "Our PAW files hold the 4f electrons of Pr in the core, as those of a trivalent ion, so its 4f moments and levels are left out unless a method treats that shell by name."]}, "notes": ["Pr is calculated as trivalent, with its 4f electrons held in the core, so their moment and levels are left out. Its PAW file is pslibrary's, regenerated by Quantum ESPRESSO 7.5's atomic code with an added f projector that was set by agreement with VASP.", "Holding 4f in the core can leave false steps in formation energy against La and Lu, which keep it in the valence. We haven't measured them in BLYP. A frozen 4f shell overstates the lanthanides' contraction. In our r²SCAN tests against measured cells, insulators' volumes were typically 2% too large with Pr or Nd and 1 to 2% too small with Dy to Tm, against 0.5% too large with Y, La or Lu."], "structure": {"cell": {"a": 5.454, "c": 13.211}, "sites": [["Pr", "6a", 0, 0, 0.25], ["Al", "6b", 0, 0, 0], ["O", "18e", 0.4513, 0, 0.25]], "relaxed_in": "BLYP", "starting_structure": "a calculated one from the Materials Project", "before_relaxation": {"space_group": "R-3c", "cell": {"a": 5.348, "c": 12.972}, "sites": [["Pr", "6a", 0, 0, 0.25], ["Al", "6b", 0, 0, 0], ["O", "18e", 0.4575, 0, 0.25]]}}, "values": {"volume_Å3_per_atom": 11.34, "density_g_per_cm3": 6.32, "formation_energy_eV_per_atom": -3.331, "band_gap_eV": 4.23, "least_direct_gap_eV": 4.27, "magnetic_order_without_4f_moments": "none"}, "notes_on_the_results": {"notes": ["Relaxed PrAlO₃: space group R-3c, 10 atoms in the primitive cell, 11.34 Å³ per atom, 6.32 g/cm³", "Neighbours: Pr has 12 O (3 at 2.46, 6 at 2.72 and 3 at 2.99 Å) [PrO₁₂ cuboctahedron]. Al has 6 O at 1.94 Å [AlO₆ octahedron]. O has 2 Al at 1.94 Å (164° apart) and 4 Pr (1 at 2.46, 2 at 2.72 and 1 at 2.99 Å). The shortest Pr–Al distance is 3.30 Å, Pr–Pr 3.84 Å and Al–Al 3.84 Å.", "Formation energy: −3.331 eV per atom, from double hcp Pr (space group P6_3/mmc), fcc Al (space group Fm-3m) and O₂ molecules.", "Magnetism: no moments survive from a start with parallel spins. Pr's 4f moment is left out, since its 4f electrons are held in the core.", "Band gap (BLYP): 4.23 eV, indirect, from the zone-boundary point k = (0, 0.5, 1) to Γ. The least direct gap is 4.27 eV, at Γ. Here k is in the reciprocal axes of the conventional cell."]}, "run_times": {"this_calculation": ["Our DFT code, BLYP single point, 2 runs (10 atoms): 2 s (7×7×7 k-mesh) and 3 s (108 k-points, spin-polarised) on 4 vCPUs (AMD EPYC).", "Our DFT code, BLYP relaxation (10 atoms, 108 k-points, 6 steps): 6 s on 4 vCPUs (AMD EPYC).", "Our DFT code, BLYP single point with band energies, 2 runs (10 atoms, 108 k-points): 2 s (bands at 16 k-points) and 3 s (bands at 66 k-points) on 4 vCPUs (AMD EPYC).", "Together these used 64 vCPU-seconds."]}}